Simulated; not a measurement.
{"material": "NbPd₃ on 6H-SiC(0001)", "family": "contacts to silicon carbide", "design": {"semiconductor": "6H-SiC", "face": "(0001)", "contact": "NbPd3"}, "name": "NbPd₃ on 6H-SiC(0001)", "semiconductor": "6H-SiC", "semiconductor_face": "(0001)", "contact": "NbPd3", "contact_structure": "relaxed from COD 1538101", "contact_space_group": "I4/mmm", "spin": "none, so any magnetic order is left out", "terminating_element": null, "segregated_element": null, "method": "Periodic cells of alternating semiconductor and contact, each with two interfaces and its own orientation of the contact, which takes the strain. The learned potential PET-MAD chose each cell's endings and arrangement. Our DFT code then relaxed all but the semiconductor's middle in r²SCAN (PAW, 480 eV). A barrier joins r²SCAN's Fermi level to the bulk's HSE06 band edges through the electrostatic potential in that middle, with spin–orbit coupling in the valence edge. It is the named face's, and the interface energy is the mean of that face's and the opposite one's. The interface energy is against the bulk semiconductor and the strained contact, whose strain energy is the learned potential's, at the chemical potentials given, which are in the middle of any range that is left free, and against the pure element for any added atoms. That with no reservoir has each cell at the potentials that favour it least, of those that the two crystals allow. A relaxation has settled once its forces are under 0.12 eV/Å and the next step promises under 0.03 eV, or once they are under 0.35 eV/Å and two steps have gained under 0.03 eV.", "check_against_measurements": {"summary": "This method failed its comparison with measurements on such contacts. Against 8 published barriers of cleanly laid or reacted contacts on bare 6H-SiC, it was 0.39 eV off (root mean square), and 0.18 eV too high on average. Seven more, on oxygen-covered 3C-SiC, were 0.71 eV too low. Over all 15, the difference between two contacts was 0.51 eV off, which is worse than the 0.41 eV of predicting none, and had the right sign in only 12 of 23 pairs that differ by 0.2 eV or more. Most compounds, and interface energies, are unchecked. The calculated gaps are 0.11 to 0.14 eV under the measured ones in Hara's thesis (Kyoto University). So these values are this method's, and aren't known to be a real contact's.", "properties": {}}, "notes": ["with one cell, the barrier is that of the arrangement found, and another search could give a different one", "on this polar face the barrier is rough, as the potential's slope in the semiconductor's middle is followed in a straight line to the face", "every interface is clean and at 0 K; the search lets the outer 3 to 4 Å of each crystal mix, which for a reactive metal can take up most or all of the contact, as that may be only 11 Å thick", "the search is short and can miss the lowest arrangement, and the barriers have no image lowering or band bending", "the k-mesh is shifted to leave out the zone's centre, so states at a band's very edge aren't sampled; a negative barrier means that the Fermi level lies in the band, and its size is rough", "VASP supplied the band edges' small steps from the k-mesh to the true extrema, and the spin–orbit shift", "the search could add or remove outer atoms, so the element that meets the contact needn't be the one that usually ends this face"], "electron_barrier_eV": 1.56, "hole_barrier_eV": 1.35, "hse06_band_gap_eV": 2.91, "interface_energy_J_per_m2": 1.39, "interface_energy_with_no_reservoir_J_per_m2": 2.02, "values_are": "means over the cells", "cells_without_a_result": 0, "barrier_standard_error_eV": 0.27, "barrier_standard_error_is": "from the 0.27 eV by which such a contact's cells usually scatter", "chemical_potentials_against_the_elements_eV": {"Si": -0.36, "C": -0.36, "Nb": -0.89, "Pd": -0.3}, "cells": [{"contact_face": "(001)", "contact_strains_percent": [0.4, -3.4], "area_angstrom2": 73.8, "formula": "C72Nb15Pd55Si80", "electron_barrier_eV": 1.56, "hole_barrier_eV": 1.35, "interface_energy_J_per_m2": 1.39, "rough_electron_barrier_at_the_opposite_face_eV": 1.08, "k_mesh": [6, 2, 1], "largest_force_eV_per_angstrom": 0.105, "relaxation_settled": true, "thickest_mixed_layer_angstrom": 0.0, "contact_atoms": 70, "contact_atoms_over_3.6_angstrom_from_the_semiconductors": 49, "structure_from_the_learned_potential": {"lattice_angstrom": [[0.0, 5.329, 0.0], [-13.845, -2.664, 0.0], [5.025, -1.258, 36.419]], "species": ["Nb", "Nb", "Nb", "Nb", "Nb", "Pd", "Pd", "Pd", "Pd", "Pd", "Pd", "Pd", "Pd", "Pd", "Pd", "Pd", "Pd", "Pd", "Pd", "Si", "Si", "Si", "Pd", "Si", "Si", "Si", "Si", "Si", "C", "C", "C", "C", "C", "C", "C", "C", "C", "Si", "Si", "Si", "Si", "Si", "Si", "Si", "Si", "Si", "C", "C", "C", "C", "C", "C", "C", "C", "C", "Si", "Si", "Si", "Si", "Si", "Si", "Si", "Si", "Si", "C", "C", "C", "C", "C", "C", "C", "C", "C", "Si", "Si", "Si", "Si", "Si", "Si", "Si", "Si", "Si", "C", "C", "C", "C", "C", "C", "C", "C", "C", "Si", "Si", "Si", "Si", "Si", "Si", "Si", "Si", "Si", "C", "C", "C", "C", "C", "C", "C", "C", "C", "Si", "Si", "Si", "Si", "Si", "Si", "Si", "Si", "Si", "C", "C", "C", "C", "C", "C", "C", "C", "C", "Si", "Si", "Si", "Si", "Si", "Si", "Si", "Si", "Si", "C", "C", "C", "C", "C", "C", "C", "C", "C", "Si", "Si", "Si", "Si", "Si", "Si", "Si", "Si", "Si", "C", "C", "C", "C", "C", "C", "C", "C", "C", "Si", "Si", "Si", "Si", "Si", "Si", "Si", "Si", "Si", "Pd", "Pd", "Pd", "Pd", "Pd", "Pd", "Pd", "Pd", "Pd", "Pd", "Pd", "Pd", "Pd", "Pd", "Pd", "Nb", "Nb", "Nb", "Nb", "Nb", "Pd", "Pd", "Pd", "Pd", "Pd", "Pd", "Pd", "Pd", "Pd", "Pd", "Pd", "Pd", "Pd", "Pd", "Pd", "Nb", "Nb", "Nb", "Nb", "Nb", "Pd", "Pd", "Pd", "Pd", "Pd", "Pd", "Pd", "Pd", "Pd", "Pd"], "cartesian_positions_angstrom": [[-6.834, 1.621, -13.666], [-9.569, -0.978, -13.645], [-1.308, 1.716, -13.579], [-12.366, 1.772, -13.526], [-4.122, 4.329, -13.542], [-1.314, 4.388, -13.501], [-4.12, 1.698, -13.515], [-9.531, 1.679, -13.476], [-6.802, -1.056, -13.468], [-12.337, -0.931, -13.311], [-2.663, 3.004, -11.55], [-2.864, 0.355, -11.46], [-8.344, 0.101, -11.448], [-5.688, 0.632, -11.438], [-0.177, 0.451, -11.41], [-10.488, 3.177, -11.414], [-13.806, 0.513, -11.3], [-10.986, 0.573, -11.294], [-7.672, 2.75, -11.249], [-1.612, 4.402, -9.884], [-9.3, 1.711, -9.878], [-12.31, 2.023, -9.853], [-4.582, 4.115, -9.842], [-7.03, -0.86, -9.747], [-3.565, 1.791, -9.737], [-5.956, 2.125, -9.654], [-13.446, -0.954, -9.589], [-11.137, -0.961, -9.581], [-1.544, 4.426, -7.955], [-9.235, 1.778, -7.955], [-7.634, -0.863, -7.916], [-12.31, 1.776, -7.917], [-3.117, 1.755, -7.881], [-6.163, 1.791, -7.82], [-0.014, 1.771, -7.8], [-10.746, -0.884, -7.79], [-4.623, 4.421, -7.732], [-9.185, 0.005, -7.284], [-1.575, 2.652, -7.277], [-3.09, -0.019, -7.264], [-7.695, 2.686, -7.271], [-0.013, 5.303, -7.252], [-10.766, 2.647, -7.245], [-6.124, 0.013, -7.204], [-12.307, 0.016, -7.198], [-4.622, 2.672, -7.169], [-12.308, 0.008, -5.327], [-9.215, 0.008, -5.375], [-10.768, 2.655, -5.355], [-6.159, 0.007, -5.321], [-7.705, 2.674, -5.368], [-3.062, -0.002, -5.353], [-4.617, 2.651, -5.3], [-0.004, -0.014, -5.358], [-1.551, 2.666, -5.371], [-0.01, 1.774, -4.726], [-10.757, -0.885, -4.726], [-12.308, 1.779, -4.709], [-7.69, -0.884, -4.717], [-9.226, 1.777, -4.721], [-4.61, 4.442, -4.715], [-6.162, 1.778, -4.708], [-1.544, 4.435, -4.719], [-3.077, 1.768, -4.712], [0.0, 1.776, -2.831], [-10.768, -0.888, -2.831], [-12.307, 1.776, -2.831], [-7.692, -0.888, -2.831], [-9.23, 1.776, -2.831], [-4.615, 4.441, -2.831], [-6.153, 1.776, -2.831], [-1.538, 4.441, -2.831], [-3.077, 1.776, -2.831], [-1.538, 0.888, -2.204], [-12.307, -1.776, -2.204], [0.0, 3.553, -2.204], [-9.23, -1.776, -2.204], [-10.768, 0.888, -2.204], [-6.153, 3.553, -2.204], [-7.692, 0.888, -2.204], [-3.077, 3.553, -2.204], [-4.615, 0.888, -2.204], [-1.538, 0.888, -0.317], [-12.307, -1.776, -0.317], [0.0, 3.553, -0.317], [-9.23, -1.776, -0.317], [-10.768, 0.888, -0.317], [-6.153, 3.553, -0.317], [-7.692, 0.888, -0.317], [-3.077, 3.553, -0.317], [-4.615, 0.888, -0.317], [-12.307, 0.0, 0.314], [-9.23, 0.0, 0.314], [-10.768, 2.664, 0.314], [-6.153, 0.0, 0.314], [-7.692, 2.664, 0.314], [-3.077, 0.0, 0.314], [-4.615, 2.664, 0.314], [0.0, 0.0, 0.314], [-1.538, 2.664, 0.314], [-12.307, 0.0, 2.206], [-9.23, 0.0, 2.206], [-10.768, 2.664, 2.206], [-6.153, 0.0, 2.206], [-7.692, 2.664, 2.206], [-3.077, 0.0, 2.206], [-4.615, 2.664, 2.206], [0.0, 0.0, 2.206], [-1.538, 2.664, 2.206], [-1.538, 0.888, 2.831], [-12.307, -1.776, 2.831], [0.0, 3.553, 2.831], [-9.23, -1.776, 2.831], [-10.768, 0.888, 2.831], [-6.153, 3.553, 2.831], [-7.692, 0.888, 2.831], [-3.077, 3.553, 2.831], [-4.615, 0.888, 2.831], [-1.538, 0.889, 4.72], [-12.307, -1.776, 4.721], [-0.0, 3.554, 4.721], [-9.229, -1.775, 4.722], [-10.768, 0.888, 4.721], [-6.153, 3.553, 4.721], [-7.692, 0.889, 4.72], [-3.077, 3.554, 4.721], [-4.614, 0.889, 4.72], [-0.0, 1.777, 5.347], [-10.768, -0.888, 5.347], [-12.307, 1.777, 5.347], [-7.691, -0.886, 5.347], [-9.23, 1.777, 5.347], [-4.615, 4.443, 5.347], [-6.153, 1.776, 5.347], [-1.539, 4.442, 5.346], [-3.076, 1.776, 5.346], [-1.538, 4.446, 7.238], [-7.692, -0.884, 7.238], [-6.153, 1.776, 7.239], [-3.077, 1.775, 7.238], [-13.846, -0.888, 7.239], [-4.616, 4.445, 7.24], [-9.231, 1.777, 7.239], [-10.768, -0.886, 7.24], [-12.307, 1.777, 7.24], [-1.54, 2.67, 7.857], [-4.615, 2.669, 7.857], [-7.692, 2.67, 7.859], [-12.307, 0.001, 7.863], [-10.769, 2.666, 7.864], [-9.229, 0.0, 7.868], [-13.845, 2.664, 7.867], [-3.077, -0.002, 7.868], [-6.154, -0.001, 7.869], [-1.543, 2.669, 9.754], [-7.689, 2.669, 9.758], [-4.615, 2.671, 9.759], [-12.314, -0.001, 9.771], [-10.767, 2.663, 9.774], [-9.234, -0.005, 9.781], [-13.845, 2.658, 9.779], [-3.076, -0.002, 9.784], [-6.155, -0.003, 9.786], [-3.074, 1.786, 10.38], [-6.155, 1.786, 10.382], [-0.012, 1.774, 10.392], [-9.221, 1.774, 10.4], [-10.771, -0.889, 10.42], [-12.309, 1.773, 10.429], [-7.689, -0.907, 10.458], [-1.542, 4.419, 10.459], [-4.613, 4.432, 10.457], [-3.205, 4.391, 12.59], [-5.956, -0.941, 12.6], [-0.432, 4.524, 12.653], [-8.718, -0.789, 12.673], [-11.522, 1.657, 12.696], [-11.472, -1.006, 12.703], [-8.75, 1.872, 12.723], [-0.41, 1.857, 12.722], [-5.98, 1.728, 12.731], [-3.189, 1.731, 12.73], [-1.818, 3.093, 14.676], [-4.584, 0.431, 14.668], [-7.343, 3.101, 14.686], [-12.879, -2.227, 14.686], [-10.116, 0.444, 14.693], [-4.582, 3.135, 14.699], [-12.879, 0.448, 14.736], [-1.803, 0.4, 14.726], [-7.358, 0.413, 14.738], [-10.111, 3.115, 14.746], [-8.732, -0.89, 16.764], [-5.963, 1.773, 16.742], [-0.425, 1.76, 16.737], [-11.49, 1.776, 16.759], [-3.202, 4.428, 16.737], [-8.728, 1.776, 16.763], [-5.967, -0.891, 16.747], [-0.42, 4.425, 16.74], [-11.495, -0.89, 16.758], [-3.203, 1.764, 16.733], [-10.109, 3.113, 18.824], [-7.347, 0.446, 18.807], [-1.813, 0.419, 18.767], [-12.877, 0.433, 18.782], [-4.596, 3.105, 18.79], [-12.883, -2.233, 18.793], [-10.107, 0.447, 18.823], [-4.59, 0.439, 18.786], [-1.808, 3.078, 18.764], [-7.344, 3.112, 18.808], [-11.507, -0.889, 20.852], [-8.715, 1.795, 20.876], [-3.197, 1.754, 20.809], [-0.429, 4.403, 20.812], [-5.972, -0.883, 20.886], [-11.514, 1.766, 20.861], [-8.709, -0.874, 20.897], [-3.189, 4.417, 20.806], [-0.428, 1.748, 20.812], [-5.97, 1.78, 20.866]]}, "structure_relaxed_in_r2scan": {"lattice_angstrom": [[0.0, 5.329, 0.0], [-13.845, -2.664, 0.0], [5.001, -1.249, 36.383]], "species": ["Nb", "Nb", "Nb", "Nb", "Nb", "Pd", "Pd", "Pd", "Pd", "Pd", "Pd", "Pd", "Pd", "Pd", "Pd", "Pd", "Pd", "Pd", "Pd", "Si", "Si", "Si", "Pd", "Si", "Si", "Si", "Si", "Si", "C", "C", "C", "C", "C", "C", "C", "C", "C", "Si", "Si", "Si", "Si", "Si", "Si", "Si", "Si", "Si", "C", "C", "C", "C", "C", "C", "C", "C", "C", "Si", "Si", "Si", "Si", "Si", "Si", "Si", "Si", "Si", "C", "C", "C", "C", "C", "C", "C", "C", "C", "Si", "Si", "Si", "Si", "Si", "Si", "Si", "Si", "Si", "C", "C", "C", "C", "C", "C", "C", "C", "C", "Si", "Si", "Si", "Si", "Si", "Si", "Si", "Si", "Si", "C", "C", "C", "C", "C", "C", "C", "C", "C", "Si", "Si", "Si", "Si", "Si", "Si", "Si", "Si", "Si", "C", "C", "C", "C", "C", "C", "C", "C", "C", "Si", "Si", "Si", "Si", "Si", "Si", "Si", "Si", "Si", "C", "C", "C", "C", "C", "C", "C", "C", "C", "Si", "Si", "Si", "Si", "Si", "Si", "Si", "Si", "Si", "C", "C", "C", "C", "C", "C", "C", "C", "C", "Si", "Si", "Si", "Si", "Si", "Si", "Si", "Si", "Si", "Pd", "Pd", "Pd", "Pd", "Pd", "Pd", "Pd", "Pd", "Pd", "Pd", "Pd", "Pd", "Pd", "Pd", "Pd", "Nb", "Nb", "Nb", "Nb", "Nb", "Pd", "Pd", "Pd", "Pd", "Pd", "Pd", "Pd", "Pd", "Pd", "Pd", "Pd", "Pd", "Pd", "Pd", "Pd", "Nb", "Nb", "Nb", "Nb", "Nb", "Pd", "Pd", "Pd", "Pd", "Pd", "Pd", "Pd", "Pd", "Pd", "Pd"], "cartesian_positions_angstrom": [[-6.795, 1.632, -13.678], [-9.588, -0.931, -13.633], [-1.297, 1.724, -13.592], [-12.343, 1.746, -13.528], [-4.098, 4.343, -13.546], [-1.292, 4.396, -13.474], [-4.075, 1.722, -13.5], [-9.477, 1.715, -13.438], [-6.773, -1.073, -13.446], [-12.329, -0.945, -13.286], [-2.673, 3.019, -11.53], [-2.846, 0.358, -11.444], [-8.267, 0.146, -11.442], [-5.632, 0.638, -11.511], [-0.163, 0.446, -11.389], [-10.472, 3.164, -11.37], [-13.797, 0.52, -11.312], [-10.911, 0.562, -11.301], [-7.654, 2.77, -11.235], [-1.602, 4.4, -9.882], [-9.27, 1.718, -9.857], [-12.303, 2.031, -9.88], [-4.666, 4.093, -9.845], [-7.05, -0.858, -9.704], [-3.593, 1.798, -9.747], [-5.987, 2.053, -9.656], [-13.424, -0.932, -9.586], [-11.134, -0.933, -9.566], [-1.547, 4.434, -7.969], [-9.236, 1.779, -7.951], [-7.643, -0.874, -7.891], [-12.309, 1.791, -7.933], [-3.128, 1.751, -7.896], [-6.177, 1.771, -7.812], [-0.019, 1.775, -7.806], [-10.744, -0.881, -7.782], [-4.631, 4.416, -7.742], [-9.186, 0.006, -7.274], [-1.586, 2.655, -7.292], [-3.095, -0.019, -7.272], [-7.698, 2.674, -7.255], [-0.015, 5.309, -7.257], [-10.767, 2.651, -7.242], [-6.132, -0.0, -7.189], [-12.309, 0.023, -7.206], [-4.634, 2.666, -7.18], [-12.31, 0.01, -5.33], [-9.218, 0.008, -5.366], [-10.771, 2.654, -5.351], [-6.158, 0.004, -5.311], [-7.707, 2.671, -5.354], [-3.067, -0.004, -5.356], [-4.62, 2.648, -5.305], [-0.006, -0.012, -5.359], [-1.557, 2.667, -5.376], [-0.015, 1.777, -4.732], [-10.761, -0.886, -4.728], [-12.312, 1.779, -4.712], [-7.692, -0.884, -4.714], [-9.229, 1.775, -4.718], [-4.611, 4.438, -4.716], [-6.164, 1.775, -4.706], [-1.546, 4.435, -4.723], [-3.079, 1.767, -4.717], [0.0, 1.776, -2.831], [-10.768, -0.888, -2.831], [-12.307, 1.776, -2.831], [-7.692, -0.888, -2.831], [-9.23, 1.776, -2.831], [-4.615, 4.441, -2.831], [-6.153, 1.776, -2.831], [-1.538, 4.441, -2.831], [-3.077, 1.776, -2.831], [-1.538, 0.888, -2.204], [-12.307, -1.776, -2.204], [0.0, 3.553, -2.204], [-9.23, -1.776, -2.204], [-10.768, 0.888, -2.204], [-6.153, 3.553, -2.204], [-7.692, 0.888, -2.204], [-3.077, 3.553, -2.204], [-4.615, 0.888, -2.204], [-1.538, 0.888, -0.317], [-12.307, -1.776, -0.317], [0.0, 3.553, -0.317], [-9.23, -1.776, -0.317], [-10.768, 0.888, -0.317], [-6.153, 3.553, -0.317], [-7.692, 0.888, -0.317], [-3.077, 3.553, -0.317], [-4.615, 0.888, -0.317], [-12.307, 0.0, 0.314], [-9.23, 0.0, 0.314], [-10.768, 2.664, 0.314], [-6.153, 0.0, 0.314], [-7.692, 2.664, 0.314], [-3.077, 0.0, 0.314], [-4.615, 2.664, 0.314], [0.0, 0.0, 0.314], [-1.538, 2.664, 0.314], [-12.307, 0.0, 2.206], [-9.23, 0.0, 2.206], [-10.768, 2.664, 2.206], [-6.153, 0.0, 2.206], [-7.692, 2.664, 2.206], [-3.077, 0.0, 2.206], [-4.615, 2.664, 2.206], [0.0, 0.0, 2.206], [-1.538, 2.664, 2.206], [-1.538, 0.888, 2.831], [-12.307, -1.776, 2.831], [0.0, 3.553, 2.831], [-9.23, -1.776, 2.831], [-10.768, 0.888, 2.831], [-6.153, 3.553, 2.831], [-7.692, 0.888, 2.831], [-3.077, 3.553, 2.831], [-4.615, 0.888, 2.831], [-1.538, 0.882, 4.716], [-12.306, -1.781, 4.717], [-0.001, 3.547, 4.717], [-9.228, -1.782, 4.717], [-10.768, 0.883, 4.717], [-6.154, 3.547, 4.719], [-7.692, 0.882, 4.716], [-3.076, 3.547, 4.719], [-4.615, 0.883, 4.717], [-0.0, 1.769, 5.349], [-10.767, -0.894, 5.348], [-12.308, 1.77, 5.348], [-7.692, -0.893, 5.351], [-9.23, 1.77, 5.349], [-4.615, 4.436, 5.348], [-6.155, 1.768, 5.349], [-1.538, 4.436, 5.35], [-3.076, 1.768, 5.348], [-1.538, 4.431, 7.238], [-7.691, -0.898, 7.239], [-6.156, 1.762, 7.234], [-3.074, 1.761, 7.234], [-13.847, -0.903, 7.234], [-4.615, 4.43, 7.233], [-9.228, 1.763, 7.234], [-10.767, -0.9, 7.23], [-12.308, 1.764, 7.23], [-1.537, 2.654, 7.872], [-4.615, 2.65, 7.859], [-7.692, 2.654, 7.872], [-12.306, -0.015, 7.863], [-10.77, 2.65, 7.864], [-9.232, -0.013, 7.876], [-13.843, 2.65, 7.877], [-3.077, -0.017, 7.876], [-6.152, -0.016, 7.876], [-1.539, 2.65, 9.763], [-7.69, 2.652, 9.764], [-4.615, 2.648, 9.742], [-12.308, -0.021, 9.75], [-10.767, 2.644, 9.753], [-9.236, -0.016, 9.777], [-13.839, 2.647, 9.78], [-3.076, -0.018, 9.782], [-6.155, -0.017, 9.783], [-3.077, 1.769, 10.401], [-6.154, 1.77, 10.404], [0.004, 1.759, 10.416], [-9.234, 1.76, 10.42], [-10.77, -0.914, 10.425], [-12.302, 1.748, 10.427], [-7.694, -0.918, 10.451], [-1.538, 4.407, 10.454], [-4.615, 4.405, 10.446], [-3.214, 4.421, 12.599], [-5.94, -0.921, 12.607], [-0.448, 4.562, 12.649], [-8.703, -0.752, 12.663], [-11.542, 1.688, 12.702], [-11.457, -0.976, 12.714], [-8.75, 1.91, 12.74], [-0.409, 1.896, 12.747], [-5.973, 1.744, 12.759], [-3.194, 1.757, 12.759], [-1.828, 3.133, 14.688], [-4.582, 0.451, 14.697], [-7.336, 3.138, 14.692], [-12.878, -2.206, 14.689], [-10.117, 0.464, 14.69], [-4.585, 3.163, 14.658], [-12.879, 0.474, 14.695], [-1.804, 0.44, 14.694], [-7.358, 0.451, 14.709], [-10.113, 3.138, 14.703], [-8.731, -0.868, 16.753], [-5.964, 1.801, 16.739], [-0.426, 1.786, 16.725], [-11.49, 1.798, 16.748], [-3.202, 4.457, 16.736], [-8.728, 1.797, 16.749], [-5.968, -0.865, 16.745], [-0.424, 4.451, 16.73], [-11.493, -0.867, 16.746], [-3.204, 1.794, 16.734], [-10.106, 3.129, 18.796], [-7.346, 0.46, 18.784], [-1.81, 0.446, 18.748], [-12.885, 0.451, 18.756], [-4.598, 3.131, 18.776], [-12.875, -2.211, 18.76], [-10.108, 0.467, 18.795], [-4.588, 0.473, 18.764], [-1.815, 3.104, 18.736], [-7.348, 3.124, 18.787], [-11.506, -0.872, 20.825], [-8.713, 1.802, 20.859], [-3.197, 1.787, 20.804], [-0.425, 4.423, 20.798], [-5.973, -0.861, 20.866], [-11.513, 1.781, 20.837], [-8.712, -0.862, 20.881], [-3.188, 4.448, 20.805], [-0.424, 1.768, 20.8], [-5.976, 1.797, 20.865]]}}], "notes_on_the_results": {"notes": ["the search could add or remove atoms at the chemical potentials given, as if from a reservoir, and the interface energy includes what that gained; had the two crystals been their only source, with pure elements left over, the same cells would give 2.02 J/m², or less if those elements reacted in turn"]}, "run_times": ["structure search with the learned potential PET-MAD, 2 runs (159 to 222 atoms): 658 to 865 s each on 16 vCPUs (AMD EPYC).", "r²SCAN relaxation in our DFT code (222 atoms): 1,051 s on 16 vCPUs (Intel Xeon).", "r²SCAN single point in our DFT code (222 atoms): 952 s on 16 vCPUs (AMD EPYC)."]}